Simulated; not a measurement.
{"formula": "NaPu2Br6", "space_group": "R3", "property": "effective masses", "method": {"name": "r²SCAN+rVV10 without spin–orbit coupling or phonons, as the bare bands' conductivity masses, averaged over each edge's carriers at 300 K", "program": "The DFT code and BoltzTraP2 26.3.1"}, "notes": ["A carrier's mass is the harmonic mean over directions.", "The distance to the next band is the least at one k-point, among the states within 0.1 eV of the edge.", "The masses are averaged over magnetic domains.", "A density-of-states mass is that of one band with both spins which would hold as many carriers.", "The moments are held in their order, which a real crystal may have lost at 300 K. Another order, even of nearly the same energy, can halve or double a heavy mass.", "Values are capped at 50 mₑ. A heavier mass is only rough, and the interpolation's noise can make it far too light.", "In reality an actinide's 5f bands are much changed by spin–orbit coupling and by correlation, which are left out, so the figures for any edge that is made of them are only a rough guide.", "Coordinates of k are in the reciprocal axes of the conventional cell.", "The remaining notes are on the crystal's structure and ground state.", "A partly filled 5f shell has several states in r²SCAN, and a calculation can end in one that is up to 0.1 eV per atom above the lowest, with another gap and another ranking of the magnetic orders. In our tests, r²SCAN put plutonium's dihalides, Pu₂Cl₅ and Pu₂Br₅ 50 to 150 meV per atom below mixtures of the metal and the trihalide. That is doubtful, since a study of the phase diagram of Pu and PuCl₃ found no lower chloride (Los Alamos report LADC-5728).", "r²SCAN puts the filled 5f levels of plutonium too high and the empty ones too low, so the real gap may be much wider than r²SCAN's, as it was by 1.5 to 2 eV in our tests of three dioxides.", "The ground state's two gaps alone don't show whether spin–orbit coupling has inverted the bands.", "With spin–orbit coupling a gap in r²SCAN+rVV10 is usually too narrow, unless the bands are inverted, so it needn't be nearer the real one than the gap without.", "r²SCAN+rVV10 can choose the wrong magnetic order, or give one to a crystal that really has none."], "caution": "Some of these results are doubtful; see the notes after them.", "structure": {"cell": {"a": 7.31, "c": 20.054}, "sites": [["Na", "3a", 0, 0, 0], ["Pu", "3a", 0, 0, 0.3083], ["Pu", "3a", 0, 0, 0.496], ["Br", "9b", 0.0241, 0.3614, 0.5679], ["Br", "9b", 0.0192, 0.6595, 0.0684]], "relaxed_in": "r²SCAN+rVV10", "starting_structure": "a calculated one from the Alexandria database"}, "values": {"electron_mass_mₑ": 12, "electron_masses_by_direction_mₑ": {"in the ab plane": 29, "along c": 5.6}, "electron_density_of_states_mass_mₑ": 7.2, "effective_density_of_conduction_states_at_300_K_per_cm3": 4.9e+20, "conduction_bottom_at": "zone-boundary point k = (0, 0, 1.5)", "distance_to_the_next_conduction_band_of_its_spin_eV": 0.16, "distance_to_the_conduction_bottom_of_the_other_spin_eV": 1.77, "hole_mass_mₑ": "over 50", "hole_masses_by_direction_mₑ": {"in the ab plane": "over 50", "along c": "over 50"}, "hole_density_of_states_mass_mₑ": 11, "effective_density_of_valence_states_at_300_K_per_cm3": 8.8e+20, "valence_top_at": "zone-boundary point k = (0, 0, 1.5)", "distance_to_the_next_valence_band_of_its_spin_eV": 0.27, "distance_to_the_valence_top_of_the_other_spin_eV": "over 3"}, "ground_state": {"method": "r²SCAN+rVV10", "program": "dft", "energy_above_hull_meV_per_atom": 48, "magnetic_order": "ferromagnetic", "kind_of_order_is_decided_in_this_method": false}, "notes_on_the_results": {"notes": ["Spin–orbit coupling, which is left out, takes much of r²SCAN+rVV10's gap, so the real masses may be far from these, and even several times lighter.", "Holes, whose edge lies at the zone-boundary point k = (0, 0, 1.5): 63 mₑ in the ab plane and 130 along c, with a harmonic mean of 76. Their density-of-states mass, that of one band with both spins which would hold as many carriers as all their valleys do, is 10.7 mₑ. At the edge's own wavevector, the next band of its spin lies 0.34 eV lower. Among the states within 0.1 eV of the edge, that vertical distance falls to about 0.27 eV. The other spin's edge lies about 3.31 eV lower.", "The gap of these bands, 0.32 eV, is well under HSE06's, 0.93, so their edges may be other states than the real ones, or have other shapes.", "The remaining notes are on the crystal's structure and ground state.", "The ground state's moments on plutonium are the spins alone, without the orbital moments that spin–orbit coupling brings. The real moments on plutonium, and their order, may be quite different, or they may vanish.", "A distortion to a lower symmetry strains the crystal by up to 1.1% and shifts atoms by up to 0.03 Å, which is averaged out in the structure that is given."], "on_the_method": {"known_error": "We have no test on magnets or on bands as narrow as its electrons' and holes', whose masses depend strongly on the functional, and whose real carriers often hop as small polarons."}}, "run_times": {"this_property": ["r²SCAN+rVV10 single point with band energies, 4 runs (9 atoms, 5×5×5 k-mesh, spin-polarised): from 7.6 min (bands at 320 k-points) to 12 min (bands at 106 k-points) on 16 vCPUs, summing to 40 min.", "BoltzTraP2, band interpolation and Boltzmann transport (9 atoms, 8 bands, 372 irreducible k-points): 5 s on 4 vCPUs (AMD EPYC).", "Together these used 11 vCPU-hours."]}}